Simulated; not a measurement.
{"formula": "BaAg2O2", "space_group": "I4_1/amd", "property": "surface energy and band edges", "of": {"face": "(1 0 1)", "terminations": ["BaO, with Ag at 0.62 Å beneath it as cut", "O, with 3 Ag at 0.70 Å beneath it as cut"]}, "method": {"name": "r²SCAN on a slab", "program": "dft"}, "notes": ["The cut breaks 8.3 Ba–O (2.58 to 2.93 Å) and 2.8 Ag–O (2.08 Å) bonds per nm², besides 2.8 Ag–Ag (2.93 Å) contacts, for the two new faces together.", "The slab's two sides differ, so its energy and stress are their means, and any pair of numbers is in the order of the terminations.", "The slab is bare and stoichiometric. A learned potential (PET-OMat) chose its cut.", "The remaining notes are on the crystal's structure and ground state.", "r²SCAN puts Cu's and Ag's filled d levels too high, so such a compound's gap is typically 0.8 to 1.5 eV too narrow, and can close."], "caution": "Some of these results are doubtful; see the notes after them.", "structure": {"origin_choice": 2, "cell": {"a": 5.856, "c": 10.812}, "sites": [["Ag", "8c", 0, 0, 1], ["Ba", "4b", 0, 0.25, 0.375], ["O", "8e", 0, 0.25, 0.1363]], "relaxed_in": "r²SCAN", "starting_structure": "a calculated one from the Open Quantum Materials Database", "slab": {"atoms": 40, "thickness_A": 20.6, "surface_cell": {"a": 5.86, "b": 6.81, "gamma": 115.5}}}, "values": {"mean_surface_energy_J_per_m2": null, "ionisation_energy_eV": null, "electron_affinity_eV": null}, "ground_state": {"method": "r²SCAN", "program": "dft", "energy_above_hull_meV_per_atom": 17, "magnetic_order": "none"}, "notes_on_the_results": {"notes": ["As cut, the slab has an electric field inside, from a polar cut or from charge that passes between its sides, and it wasn't relaxed. Another termination of this face needn't have one. Such a field tilts a slab's levels, and makes its energy depend on its thickness. So its figures are unreliable, and none is given as a value.", "The remaining notes are on the crystal's structure and ground state.", "The crystal's relaxation began in space group C2/c with 10 atoms in the primitive cell, and ended within 0.03 Å of the higher symmetry of space group I4_1/amd."], "on_the_method": {"known_error": "None applies, since it gives no value."}}, "run_times": {"this_property": ["The learned potential PET-OMat, first guess at the structure, which DFT may not use (10 atoms): 9 s on 4 vCPUs (AMD EPYC).", "The learned potential PET-OMat, screening and relaxations of candidate slabs, 3 runs (at most 128 atoms): from 2.2 min (1 face) to 12 min (12 faces) on 16 vCPUs (Intel Xeon), summing to 17 min.", "r²SCAN relaxation in a fixed cell, 6 runs (6 k-points, cell with vacuum): from 21 s (40 atoms, 6 steps) to 52 s (80 atoms, 7 steps) on 16 vCPUs (AMD EPYC), summing to 3.8 min.", "r²SCAN single point, 12 runs: from 15 s (40 atoms, 6 k-points, cell with vacuum) to 98 s (40 atoms, 80 k-points, cell with vacuum) on 16 vCPUs (AMD EPYC), summing to 6.5 min.", "r²SCAN single point, 4 runs: from 17 s (10 atoms, 72 k-points) to 39 s (20 atoms, 40 k-points) on 4 vCPUs (Intel Xeon), summing to 96 s.", "r²SCAN single point with band energies, 3 runs (cell with vacuum): from 81 s (80 atoms, 8 k-points, bands at 22 k-points) to 2.5 min (80 atoms, 6 k-points, bands at 17 k-points) on 16 vCPUs, summing to 5.2 min.", "r²SCAN single point with band energies, 2 runs (10 atoms, bands at 1 k-point): 12 s (45 k-points) and 15 s (60 k-points) on 4 vCPUs (Intel Xeon).", "HSE06 single point, 4 runs: from 23 s (10 atoms, 60 k-points) to 3.2 min (60 atoms, 6 k-points, cell with vacuum) on 16 vCPUs, summing to 6.7 min.", "Together these used 11 vCPU-hours.", "These runs were for 4 cuts of its faces together."]}}